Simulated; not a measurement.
{"formula": "Nb3Zn3N", "space_group": "Fd-3m", "property": "Bader charges", "method": {"name": "r²SCAN, with Bader's analysis of the density", "program": "our DFT code", "known_error": "In our tests on over 100 crystals, our DFT code's and VASP's mean charges of an element differed by 0.01 e in the median, and by about 0.3 e at most, in perchlorates, where our DFT code's match a calculation with all the electrons."}, "notes": ["Sites are numbered by element in the order of the structure's list, and are given only where an element's atoms differ by 0.05 e or more.", "A Bader charge is not an oxidation state: in a salt it's usually smaller, and in an alloy it also counts how the atoms share the space.", "Our own script averages the atoms' charges, and gives any maximum of the density on a bond between two like atoms of a non-metal or metalloid to those atoms.", "Electrons between the atoms, as in an electride, count as an atom's unless the density has a maximum there."], "structure": {"origin_choice": 2, "cell": {"a": 11.621}, "sites": [["Nb", "48f", 0.4431, 0.125, 0.125], ["Zn", "16c", 0, 0, 0], ["Zn", "32e", 0.2067, 0.2067, 0.2067], ["N", "16d", 0.5, 0.5, 0.5]], "relaxed_in": "r²SCAN", "starting_structure": "a calculated one from the Materials Project"}, "values": {"mean_charges_e": {"Nb": 0.99, "Zn": -0.39, "N": -1.81}, "charges_of_unlike_sites_e": {"Zn1": -0.26, "Zn2": -0.45}, "mean_basin_volumes_Å3": {"Nb": 15.0, "Zn": 14.4, "N": 9.9}}, "ground_state": {"method": "r²SCAN", "program": "our DFT code", "energy_above_hull_meV_per_atom": 0, "magnetic_order": "none"}, "run_times": {"this_property": ["Our DFT code, r²SCAN single point with Bader charges (28 atoms, 6×6×6 k-mesh): 54 s on 4 vCPUs (AMD EPYC)."]}}